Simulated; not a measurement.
{"formula": "Ag2TeO5", "space_group": "Cc", "property": "elastic stiffness", "method": {"name": "r²SCAN, from the stresses under strains of about 1% with the atoms relaxed, at 0 K", "program": "dft", "known_error": "In our tests of r²SCAN on semiconductors and insulators without moments, the bulk modulus was typically 6% from the measured one (167 crystals), and the shear modulus 4%, mostly too high (57)."}, "notes": ["The constants are the independent ones, in Voigt's notation, with x along a and y in the plane of a and b.", "The first three moduli are a polycrystal's, as Hill's means of Reuss's and Voigt's bounds, and they give the sound speeds and the Debye temperature. The hydrostatic bulk modulus is a single crystal's, in the limit of zero pressure. The minimum conductivity is Cahill's estimate of what vibrations alone would carry in the same solid fully disordered, at high temperature, and isn't the crystal's.", "An elastically stable crystal can still have unstable vibrations.", "The values leave out spin–orbit coupling."], "caution": "Some of these results are doubtful; see the notes after them.", "structure": {"cell": {"a": 11.803, "b": 5.994, "c": 7.275, "beta": 122.44}, "sites": [["Ag", "4a", 0, 0.0515, 0], ["Ag", "4a", 0.18, 0.4307, 0.4738], ["Te", "4a", 0.3613, 0.003, 0.3505], ["O", "4a", 0.0461, 0.3801, 0.0425], ["O", "4a", 0.1825, 0.0998, 0.6638], ["O", "4a", 0.3148, 0.3118, 0.3666], ["O", "4a", 0.3647, 0.1193, 0.0995], ["O", "4a", 0.4353, 0.2642, 0.8248]], "relaxed_in": "r²SCAN", "starting_structure": "a calculated one from the Alexandria database"}, "values": {"bulk_modulus_GPa": 90.1, "shear_modulus_GPa": 34.3, "young_modulus_GPa": 91.3, "poisson_ratio": 0.33, "elastically_stable": true, "elastic_constants_GPa": {"C11": 148, "C12": 61.0, "C13": 94.9, "C22": 173, "C23": 25.2, "C33": 142, "C44": 22.7, "C55": 68.1, "C66": 31.7, "C15": 25.0, "C25": 22.0, "C35": -19.2, "C46": 13.7}, "density_g_per_cm3": 6.47, "hydrostatic_bulk_modulus_GPa": 88.6, "bulk_modulus_bounds_GPa": [88.6, 91.6], "shear_modulus_bounds_GPa": [25.3, 43.3], "universal_anisotropy_index": 3.6, "bulk_over_shear_modulus": 2.63, "young_moduli_along_x_y_z_GPa": [57.3, 145, 61.0], "linear_compressibilities_along_x_y_z_per_TPa": [1.89, 4.51, 4.9], "longitudinal_sound_speed_km_per_s": 4.58, "transverse_sound_speed_km_per_s": 2.3, "mean_sound_speed_km_per_s": 2.58, "debye_temperature_K": 322, "minimum_lattice_thermal_conductivity_W_per_m_K": 0.9}, "ground_state": {"method": "r²SCAN", "program": "dft", "energy_above_hull_meV_per_atom": 41, "magnetic_order": "none"}, "notes_on_the_results": {"notes": ["The crystal is so anisotropic that its polycrystal's shear modulus, and what follows from that, is only a rough guide.", "The remaining notes are on the crystal's structure and ground state.", "At its size, the gap in r²SCAN is typically 20 to 40% too narrow, by our tests, and can be under half the real one."]}, "run_times": {"this_property": ["r²SCAN relaxation in a fixed cell for the elastic constants, 9 runs (16 atoms, 256 k-points): from 24 s (5 steps) to 3.3 min (7 steps) on 16 vCPUs, summing to 14 min.", "r²SCAN single point for the elastic constants (16 atoms, 256 k-points): 18 s on 16 vCPUs (Intel Xeon).", "Together these used 3.7 vCPU-hours."]}}